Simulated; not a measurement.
{"formula": "Ga4SiSe7", "space_group": "Pc", "property": "relaxed structure and formation energy", "method": {"name": "r²SCAN+rVV10", "program": "dft"}, "notes": ["A learned potential took the relaxation's first steps, and DFT finished it. No distortion of lower symmetry was looked for, except any that an order of spins or orbitals brings, so the crystal may be unstable against one.", "The hull is built from a list of measured and predicted phases of these elements, in the same method. Most of those were relaxed by a learned potential and then loosely by DFT, which in a few left the potential's cell as it was.", "A label such as Ga1 counts that element's sites, in the structure's order.", "The formation energy is relative to α-Ga, diamond Si and trigonal Se.", "Our list of phases has no other structure of this formula, so none was compared.", "The gap in r²SCAN+rVV10 is typically 20 to 30% too narrow, by our tests."], "caution": "Some of these results are doubtful; see the notes after them.", "values": {"formation_energy_eV_per_atom": -0.552, "energy_above_hull_meV_per_atom": 89, "cohesive_energy_eV_per_atom": 3.54, "band_gap_eV": 1.83, "gap_is_direct": false, "least_direct_gap_eV": 1.88, "density_g_per_cm3": 4.59, "volume_Å3_per_atom": 25.94, "magnetic_order": "none", "dimensions_of_bonding": 3, "is_polar": true, "nearest_neighbours_Å": {"Ga–Se": 2.34, "Si–Se": 2.5}, "neighbours": {"Ga1, Ga2, Ga3 and Ga4": "4 Se at 2.34 to 2.46 Å [GaSe₄ tetrahedron, angles 102 to 118°]", "Si": "3 Se (2 at 2.50 and 1 at 2.52 Å) [SiSe₃, with angles of 89, 91 and 96°]", "Se1, Se5 and Se7": "2 Ga at 2.43 to 2.46 Å and 1 Si at 2.50 to 2.52 Å", "Se2 and Se4": "3 Ga at 2.43 to 2.46 Å", "Se3 and Se6": "2 Ga at 2.34 to 2.35 Å (101 to 104° apart)"}, "shortest_distances_of_other_pairs_Å": {"Ga–Si": 3.61, "Ga–Ga": 3.63}, "lowest_mixture_of_other_formulas": [{"formula": "Ga2Se3", "space_group": "Cc", "share_of_atoms": 0.833, "formation_energy_eV_per_atom": -0.694, "structure_is_from": "the Materials Project"}, {"formula": "SiSe2", "space_group": "P2_1/c", "share_of_atoms": 0.125, "formation_energy_eV_per_atom": -0.504, "structure_is_by_analogy": true}, {"formula": "Si", "share_of_atoms": 0.042}], "energy_above_that_mixture_meV_per_atom": 89}, "structure": {"cell": {"a": 7.483, "b": 6.718, "c": 13.011, "beta": 107.84}, "sites": [["Ga", "2a", 0, 0.081, 0], ["Ga", "2a", 0.2588, 0.4217, 0.5072], ["Ga", "2a", 0.3834, 0.2505, 0.2465], ["Ga", "2a", 0.5172, 0.0863, 0.0038], ["Si", "2a", 0.8777, 0.3075, 0.2257], ["Se", "2a", 0.0974, 0.0483, 0.1961], ["Se", "2a", 0.2162, 0.2509, 0.9231], ["Se", "2a", 0.3594, 0.413, 0.6961], ["Se", "2a", 0.5001, 0.2597, 0.4447], ["Se", "2a", 0.6242, 0.0524, 0.1999], ["Se", "2a", 0.7294, 0.2785, 0.9457], ["Se", "2a", 0.9602, 0.2566, 0.4271]], "relaxed_in": "r²SCAN+rVV10", "before_relaxation": {"source": "a guess, made by putting other elements into another crystal's structure, and relaxing or resizing it with learned potentials", "space_group": "Pc", "cell": {"a": 7.542, "b": 6.779, "c": 13.149, "beta": 106.78}, "sites": [["Ga", "2a", 0, 0.0499, 0], ["Ga", "2a", 0.2415, 0.4243, 0.5074], ["Ga", "2a", 0.368, 0.2548, 0.2424], ["Ga", "2a", 0.4911, 0.0672, 0.0016], ["Si", "2a", 0.8362, 0.312, 0.1774], ["Se", "2a", 0.0842, 0.0587, 0.193], ["Se", "2a", 0.2044, 0.2443, 0.9234], ["Se", "2a", 0.3685, 0.4132, 0.6935], ["Se", "2a", 0.4829, 0.2684, 0.4384], ["Se", "2a", 0.6059, 0.0539, 0.1944], ["Se", "2a", 0.731, 0.2626, 0.9661], ["Se", "2a", 0.9492, 0.2726, 0.4287]]}}, "notes_on_the_results": {"notes": ["The crystal's relaxation moved far from the starting structure.", "Through their 4 Se, Ga1 and Ga3 each share corners with 5 Ga (Ga–Se–Ga 100 to 107°) and 2 Si. Through their 4 Se, Ga2 and Ga4 each share corners with 6 Ga (Ga–Se–Ga 100 to 107°) and 1 Si. Through its 3 Se, Si shares corners with 6 Ga.", "The SiSe₂ in the mixture lies 15 meV per atom below a measured form, which is in space group Ibam (COD 2107125).", "No moments survive from a start with parallel spins.", "The band gap is indirect, from the zone-boundary point k = (0.5, 0, 0) to Γ. The least direct gap lies at Γ. Here k is in the reciprocal axes of the conventional cell."], "on_the_method": {"known_error": "On compounds with a large volume per atom in our tests, it missed measured formation enthalpies by 0.06 eV per atom and volumes by 1.7% on average. Its competing phases and elements may have used any of our builds. Put on one zero, their energies agreed within 0.13 meV per atom in nine of ten, but about one magnetic run in fifty ended in another state."}}, "run_times": {"relaxation_and_ground_state": ["The learned potential PET-MAD, first guess at the structure, which DFT may not use (24 atoms): 10 s on 4 vCPUs (Intel Xeon).", "r²SCAN+rVV10 single point, 2 runs (24 atoms): 27 s (18 k-points, spin-polarised) and 56 s (72 k-points) on 16 vCPUs (Intel Xeon).", "r²SCAN+rVV10 relaxation (24 atoms, 18 k-points, 9 steps): 26 s on 16 vCPUs (AMD EPYC).", "r²SCAN+rVV10 single point with band energies, 2 runs (24 atoms, 18 k-points): 14 s (bands at 21 k-points) and 33 s (bands at 69 k-points) on 16 vCPUs (AMD EPYC).", "Together these used 42 vCPU-minutes."]}}